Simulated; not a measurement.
{"formula": "Na3BP2", "space_group": "P2_1/c", "property": "point defect", "of": {"defect": "interstitial Na"}, "method": {"name": "HSE06 supercell at one k-point, with the atoms held where r²SCAN left them after a search in PBEsol, and corrected for its size", "program": "VASP 6.6.1, with our DFT code for the band gap and the permittivities, and pydefect 0.10.1 for the correction"}, "notes": ["Charges from +1 to −1 were calculated, in a supercell of 72 atoms whose images lie 11.6 Å apart. There, at one mean-value k-point, away from Γ, VASP relaxed seven defect structures with PBEsol, and then, with r²SCAN, the best at each charge that the defect held. A relaxation stops, often at its first step in the second functional, once it is predicted to gain under 4 meV more in the first or 8 meV in the second, and that gain is counted. One that runs out of steps may have up to 50 meV left. The size correction (after Kumagai and Oba) uses a static permittivity of 7.0 to 12.3 by axis.", "Only its likeliest places were calculated, so a lower one may have been missed. Only the nearest neighbours are listed, so longer bonds may be left out.", "The remaining notes are on the crystal's structure and ground state.", "The gap in r²SCAN is typically 20 to 30% too narrow, by our tests."], "caution": "Some of these results are doubtful; see the notes after them.", "values": {"host_band_gap_eV": 2.61, "stable_charges": [1, 0], "further_charges_may_be_stable": true, "transition_levels": [{"charges": "+1/0", "above_valence_band_eV": null, "below_conduction_band_eV": null}]}, "structure": {"cell": {"a": 6.97, "b": 9.227, "c": 9.112, "beta": 110.91}, "sites": [["Na", "4e", 0.2226, 0.0258, 0.3898], ["Na", "4e", 0.2417, 0.0676, 0.9761], ["Na", "4e", 0.2628, 0.7144, 0.1823], ["B", "4e", 0.226, 0.1715, 0.6821], ["P", "4e", 0.002, 0.7241, 0.3644], ["P", "4e", 0.4475, 0.0605, 0.732]], "relaxed_in": "r²SCAN", "starting_structure": "a measured one from the Crystallography Open Database"}, "ground_state": {"method": "r²SCAN", "program": "our DFT code", "energy_above_hull_meV_per_atom": 6, "magnetic_order": "none"}, "notes_on_the_results": {"notes": ["VASP then ran HSE06 on two of the defect's structures and on the perfect cell, with the atoms held. Those are the states that were stable in r²SCAN or might become so, and the hybrid hasn't tested any other charge. The valence-band top is the perfect cell's highest level, moved by r²SCAN's step from its k-point to the true top, and the gap of 2.6 eV is HSE06's by our DFT code.", "As the Fermi level rises through the gap, the defect's charge goes from +1 to 0. (+1/0) isn't settled: at a charge of 0, the study in r²SCAN, with self-interaction taken out, traps its electron, and the hybrid binds it less than that study does, and by under 0.6 eV if at all, on a structure from that study. It isn't known whether the defect can turn negative.", "Counting from the valence-band top, the study from r²SCAN's energies, in the same gap, has (+1/0) at 1.83 eV. That study's energy at a charge of 0 isn't plain r²SCAN's, whose self-interaction tends to spread a carrier. The trapped electron's energy is taken from its orbital, as calculated in the same structure without that carrier. Not all of that study's levels are settled.", "At a charge of +1, it has 4 P at 2.85 to 3.09 Å, 5 Na at 2.90 to 3.15 Å and 2 B at 2.90 to 3.16 Å.", "With self-interaction taken out, the study in r²SCAN traps an electron 0.78 eV from the conduction-band bottom, at a charge of 0. Methods can differ by half an eV or more on such a carrier, even on one structure.", "These further numbers aren't settled. A state at a charge of 0 isn't counted, since a carrier is bound less than in r²SCAN with its self-interaction taken out. If it is counted, then by HSE06's own states, at +1 and 0, (+1/0) lies 0.30 eV below the conduction-band bottom.", "No starting structure put a second electron into the first one's distortion, so a state with two may lie lower than any here, which would deepen its level or add one.", "HSE06 often makes so wide a gap too narrow, by a few tenths of an eV or, in the widest, by over 2 eV, so levels may lie further from one edge or both than is given, and one just inside the true gap may be missed.", "The remaining notes are on the crystal's structure and ground state.", "An estimate puts this formula's other structure higher. It rests on a stored DFT result in our DFT code's r²SCAN+rVV10, shifted by a fit to the scale of our DFT code's r²SCAN. Only the shift depends on a structure that a learned potential relaxed."], "on_the_method": {"known_error": "This sort of defect wasn't checked systematically, but donors' levels deeper than 0.1 eV were 0.3 eV from measured ones on average, and anion vacancies' 0.5 eV."}}, "run_times": {"this_property": ["Our DFT code, r²SCAN single point (24 atoms, 20 k-points): 23 s on 4 vCPUs (AMD EPYC 7R43).", "Our DFT code, HSE06 single point with band energies (24 atoms, 20 k-points, bands at 4 k-points): 3.0 min on 32 vCPUs (Intel Xeon).", "Our DFT code, r²SCAN single point with band energies (24 atoms, 40 k-points, bands at 4 k-points): 9 s on 16 vCPUs (AMD EPYC).", "Our DFT code, r²SCAN DFPT Γ-point phonons, permittivity and Born charges with their ground state (24 atoms, 24 k-points, further k-points of its own for the field's response): 60 s on 16 vCPUs (AMD EPYC).", "pydefect, finite-size charge corrections, 16 runs: 2 to 3 s each on 4 vCPUs (AMD EPYC), summing to 39 s.", "Its runs, timed or not, include those on the perfect crystal, and the semilocal search for the defect's structures."]}}